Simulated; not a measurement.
{"formula": "RbFeMo2O8", "space_group": "P-3m1", "property": "the optical frequencies, with the atoms that move in each", "method": {"name": "lattice dynamics at Γ, starting from the crystal as relaxed in revPBE", "program": "our DFT code", "run_in": "revPBE", "as_run": ["Our DFT code calculated the vibrations at Γ by perturbation theory in revPBE, for the relaxed crystal, in its magnetic order and averaged over that order's domains."], "in_general": "The harmonic frequencies at the zone centre of the primitive cell are calculated in the ground state's own method and magnetic order, for a metal or an insulator. They leave out the longitudinal shift, anharmonicity and the rest of the zone, so they can't show that a crystal is stable. Against 15 or more crystals' measurements, r²SCAN's and HSE06's highest frequency was typically 2 or 3% off, more if soft. Our DFT code gives the force constants, or VASP the forces on displaced atoms, from which our own scripts take them. The scripts impose the crystal's symmetry and the acoustic sum rule, and find the modes."}, "notes": ["Our DFT code calculated the vibrations at Γ by perturbation theory in revPBE, for the relaxed crystal, in its magnetic order and averaged over that order's domains."], "caution": "Some of these results are doubtful; see the notes after them.", "structure": {"cell": {"a": 5.794, "c": 8.322}, "sites": [["Rb", "1a", 0, 0, 0], ["Fe", "1b", 0, 0, 0.5], ["Mo", "2d", "1/3", "2/3", 0.2899], ["O", "2d", "1/3", "2/3", 0.0808], ["O", "6i", 0.1631, 0.8369, 0.3561]], "relaxed_in": "revPBE", "starting_structure": "a calculated one from the Materials Project"}, "values": {"lowest_optical_vibration_at_Γ_in_cm⁻¹": -14, "highest_vibration_at_Γ_without_the_longitudinal_shift_in_cm⁻¹": 920}, "notes_on_the_results": {"notes": ["Optical vibrations at Γ in cm⁻¹, each with the element that has the largest share of its kinetic energy: 14i (×2, 80% O), 28 (100% O), 35 (×2, 81% Rb), 48 (81% Rb), 116 (×2, 63% O), 125 (×2, 95% O), 126 (100% O), 144 (75% Mo), 176 (×2, 78% Fe), 233 (61% Fe), 281 (×2, 97% O), 322 (×2, 91% O), 324 (×2, 90% O), 340 (94% O), 341 (67% O), 345 (×2, 79% O), 702 (×2, 76% O), 734 (×2, 77% O), 836 (83% O), 907 (86% O), 915 (97% O), 920 (95% O). In a polar crystal these are the transverse frequencies.", "The lowest frequency is too near zero to tell whether the crystal would distort, since for such a vibration a real one under 29 cm⁻¹ can't be told from an imaginary one.", "By site, the lowest vibration's kinetic energy is 73% O2 and 20% Mo.", "With an imaginary vibration, no element's frequency in step with its copies is given, nor the root mean square of all."], "on_the_method": {"caveats": ["The lowest frequency is too near zero to tell whether the crystal would distort, since for such a vibration a real one under 29 cm⁻¹ can't be told from an imaginary one."]}}, "run_times": {"this_calculation": ["Our DFT code, revPBE DFPT Γ-point phonons with their ground state, 2 runs (24 atoms, spin-polarised): 17 min (48 k-points) and 4.6 h (200 k-points) on 16 vCPUs."]}}